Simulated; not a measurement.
{"formula": "Co2ZrGe4O12", "space_group": "P4/nbm", "property": "effective masses", "method": {"name": "r²SCAN+U without spin–orbit coupling or phonons, as the bare bands' conductivity masses, averaged over each edge's carriers at 300 K", "program": "The DFT code and BoltzTraP2 26.3.1", "known_error": "We have no test on magnets, whose masses depend strongly on the functional and the U."}, "notes": ["A carrier's mass is the harmonic mean over directions.", "The distance to the next band is the least at one k-point, among the states within 0.1 eV of the edge.", "The moments are held in their order, which a real crystal may have lost at 300 K. Another order, even of nearly the same energy, can halve or double a heavy mass.", "These masses can depend strongly on the U, and with the same U two codes differed by a quarter in one of our tests. Real carriers in such a crystal may hop as small polarons, which are left out.", "The remaining notes are on the crystal's structure and ground state.", "In our tests on oxides, the gap in r²SCAN with a U missed measured ones by 0.5 eV on average, and was about as often too wide as too narrow.", "r²SCAN+U can choose the wrong magnetic order, or give one to a crystal that really has none."], "values": {"electron_mass_mₑ": 0.5, "electron_masses_by_direction_mₑ": {"in the ab plane": 0.48, "along c": 0.54}, "electron_density_of_states_mass_mₑ": 0.47, "effective_density_of_conduction_states_at_300_K_per_cm3": 8.1e+18, "conduction_bottom_at": "Γ", "distance_to_the_next_conduction_band_of_its_spin_eV": 0.29, "hole_mass_mₑ": 2.9, "hole_masses_by_direction_mₑ": {"in the ab plane": 2.8, "along c": 3.2}, "hole_density_of_states_mass_mₑ": 2.7, "effective_density_of_valence_states_at_300_K_per_cm3": 1.1e+20, "valence_top_at": "Γ", "distance_to_the_next_valence_band_of_its_spin_eV": 0.08}, "structure": {"origin_choice": 2, "cell": {"a": 9.583, "c": 4.789}, "sites": [["Co", "4e", 0, 0, 0], ["Zr", "2a", 0.25, 0.25, 0], ["Ge", "8l", 0.5169, 0.25, 0.5], ["O", "8m", 0.1272, 0.8728, 0.3254], ["O", "16n", 0.0728, 0.1639, 0.2365]], "relaxed_in": "r²SCAN+U (U = 2.3 eV on Co)", "starting_structure": "a calculated one from the Open Quantum Materials Database"}, "ground_state": {"method": "r²SCAN+U", "program": "dft", "energy_above_hull_meV_per_atom": 0, "magnetic_order": "antiferromagnetic"}, "run_times": {"this_property": ["r²SCAN+U single point with band energies, 6 runs (38 atoms, 80 k-points, spin-polarised): from 43 s (bands at 28 k-points) to 4.5 min (bands at 320 k-points) on 16 vCPUs (AMD EPYC), summing to 13 min.", "BoltzTraP2, band interpolation and Boltzmann transport (38 atoms, 18 bands, 263 irreducible k-points): 17 s on 4 vCPUs (AMD EPYC).", "Together these used 3.5 vCPU-hours."]}}